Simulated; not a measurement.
{"formula": "SrV2O4", "space_group": "Pmmn", "property": "Bader charges", "method": {"name": "r²SCAN+U (U = 1 eV on V), with Bader's analysis of the density", "program": "our DFT code", "known_error": "In our tests on over 100 crystals, our DFT code's and VASP's mean charges of an element differed by 0.01 e in the median, and by about 0.3 e at most, in perchlorates, where our DFT code's match a calculation with all the electrons."}, "notes": ["A Bader charge is not an oxidation state: in a salt it's usually smaller, and in an alloy it also counts how the atoms share the space.", "Our own script averages the atoms' charges, and gives any maximum of the density on a bond between two like atoms of a non-metal or metalloid to those atoms.", "The remaining notes are on the crystal's structure and ground state.", "In our tests on oxides, the gap in r²SCAN with a U missed measured ones by 0.5 eV on average, and was about as often too wide as too narrow.", "r²SCAN+U can choose the wrong magnetic order, or give one to a crystal that really has none."], "values": {"mean_charges_e": {"Sr": 1.62, "V": 1.9, "O": -1.36}, "mean_basin_volumes_Å3": {"Sr": 18.1, "V": 7.9, "O": 14.1}}, "structure": {"origin_choice": 2, "cell": {"a": 5.91, "b": 11.706, "c": 5.219}, "sites": [["Sr", "2a", 0.25, 0.25, 0.1499], ["Sr", "2b", 0.25, 0.75, 0.4486], ["V", "4c", 0, 0, 0], ["V", "4e", 0.25, 0.0075, 0.5067], ["O", "4e", 0.25, 0.0929, 0.8407], ["O", "4e", 0.25, 0.5843, 0.1692], ["O", "8g", 0.0022, 0.5967, 0.6581]], "relaxed_in": "r²SCAN+U (U = 1 eV on V)", "starting_structure": "a guess, made by putting other elements into another crystal's structure, and relaxing or resizing it with learned potentials"}, "ground_state": {"method": "r²SCAN+U", "program": "our DFT code", "energy_above_hull_meV_per_atom": 0, "magnetic_order": "antiferromagnetic"}, "run_times": {"this_property": ["Our DFT code, r²SCAN+U single point with Bader charges (28 atoms, 120 k-points, spin-polarised): 48 s on 16 vCPUs (AMD EPYC)."]}}